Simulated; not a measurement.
{"formula": "Ag6ZnSn", "space_group": "P-1", "property": "Bader charges", "method": {"name": "r²SCAN, with Bader's analysis of the density", "program": "our DFT code", "known_error": "In our tests on over 100 crystals, our DFT code's and VASP's mean charges of an element differed by 0.01 e in the median, and by about 0.3 e at most, in perchlorates, where our DFT code's match a calculation with all the electrons."}, "notes": ["A Bader charge is not an oxidation state: in a salt it's usually smaller, and in an alloy it also counts how the atoms share the space.", "Our own script averages the atoms' charges, and gives any maximum of the density on a bond between two like atoms of a non-metal or metalloid to those atoms.", "Electrons between the atoms, as in an electride, count as an atom's unless the density has a maximum there.", "The values leave out spin–orbit coupling.", "The remaining notes are on the crystal's structure and ground state.", "The crystal's structure is within 0.1 Å of space group R-3.", "r²SCAN puts grey tin, the reference for Sn, about 0.1 eV per atom too far below white tin, the metal (against the real difference in Mehl et al., arXiv:2010.07168). So a metal's formation energy can be about 0.1 eV too high for each Sn atom, as our fit to measured intermetallics also finds, with a wide scatter. That changes its energy above the hull only where elemental Sn is a competing phase."], "values": {"mean_charges_e": {"Ag": -0.1, "Zn": 0.31, "Sn": 0.31}, "mean_basin_volumes_Å3": {"Ag": 18.4, "Zn": 15.4, "Sn": 21.1}}, "structure": {"cell": {"a": 5.275, "b": 5.299, "c": 5.303, "alpha": 93.51, "beta": 93.87, "gamma": 93.79}, "sites": [["Ag", "2i", 0.0399, 0.4337, 0.7522], ["Ag", "2i", 0.2484, 0.959, 0.567], ["Ag", "2i", 0.4355, 0.7515, 0.0399], ["Zn", "1a", 0, 0, 0], ["Sn", "1h", 0.5, 0.5, 0.5]], "relaxed_in": "r²SCAN", "starting_structure": "a calculated one from the Alexandria database"}, "ground_state": {"method": "r²SCAN", "program": "our DFT code", "energy_above_hull_meV_per_atom": 79, "magnetic_order": "none"}, "notes_on_the_results": {"notes": ["The remaining notes are on the crystal's structure and ground state.", "Another structure of this formula, one from Alexandria in space group Amm2, lies 36 meV per atom below the crystal."]}, "run_times": {"this_property": ["Our DFT code, r²SCAN single point with Bader charges (8 atoms, 640 k-points): 47 s on 16 vCPUs (Intel Xeon)."]}}